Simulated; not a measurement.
{"property": "core-level binding energies and their shifts (XPS)", "surface": "α-cristobalite SiO₂(101) with 2.4 OSiMe₃ and 2.4 OH per nm²", "species": "IMe (1,3-dimethylimidazol-2-ylidene), adsorbed whole. Its C is near enough to the surface's H for a long or partial bond.", "structure_from": "r²SCAN+rVV10 in our DFT code relaxed it, after a search with a learned potential. It's the lowest structure found in which the adsorbate stays whole, and its reactions, which may lead lower, weren't searched for. In that functional it lies at -1.09 eV from the clean slab and the free adsorbate.", "series": ["Core levels after adsorption of IMe on the metals, nitrides and oxides that meet in selective deposition, changing the surface"], "slab": "The slab was cut from the bulk crystal, with two sheets of tetrahedra. Its lowest layers are held at the bulk's places, and their cut bonds are capped with H. Its top was annealed with the learned potential PET-MAD-S 1.6, and r²SCAN+rVV10 then chose among several forms. SiMe₃ took the place of H in half of the silanols. Here its cell has 64 O, 36 Si, 56 H, 17 C and 2 N in all, on 1.63 nm², which makes 0.61 of the added species per nm². The groups are crowded, and this is one of several ways to place them.", "definition": "A binding energy is the energy that takes one electron out of that atom's core shell, with the other electrons relaxed and the nuclei held, as in the main line of an X-ray photoelectron spectrum (XPS). It counts from the clean face's vacuum level, with the substrate's own lines held where they are on the clean face, as spectra are aligned in practice. A measured spectrum counts from the sample's Fermi level, and so lies several eV lower, so it's the distances between the lines here, the substrate's included, that compare with one. A shift is this line less the other, so that a positive one is a higher binding energy. Its initial-state part is the change in the depth of the shell's Kohn–Sham level without a hole, and its final-state part is the rest, which is negative where the hole is better screened. Satellites, multiplets and vibrations are left out.", "method": "Plane-wave PAW DFT in VASP 6.6.1, in r²SCAN, HSE06 and PBEsol, all on that one structure, with a cutoff of 450 eV, real-space projectors, Gaussian smearing of 0.05 eV, the Γ point, and the Coulomb kernel cut off across the vacuum. The PAW files are O, Si_GW, H, C and N_GW. Each energy is the difference of two self-consistent total energies, with and without the hole (ΔSCF). The hole is spherical and has no spin, and the rest of the core is frozen. The runs have no spin. The electron leaves the slab. Our own classical correction turns the thin slab, with a hole in every cell, into a thick solid with one hole. It treats the hole as a charge in a layered dielectric (after Komsa and Pasquarello, Phys. Rev. Lett. 110, 095505, 2013), whose permittivity is the slab's own answer to a field in r²SCAN. With a hole the bands' fillings are held, with few or no empty bands, so VASP's warnings of too few bands and of their order are expected. The energy is minimised until a step gains under 3 meV, or for at most 16 steps (twice, if those still gain over 30), in PBEsol from the ground state's orbitals, and then in each other functional from the last one's. That aims at the state which grows out of the ground state, though where the hole pulls an empty level down, electrons can drift into it. Charges are Bader's, from critic2, and count the hole's own. They're only a rough guide to a shift, since a hole makes its atom's basin swell, and the border between two atoms of one element moves easily. So a species' gain of Bader electrons overstates what the hole draws from the slab, most of all where its atom is bonded to the surface. A bond here is a distance within about 0.4 Å of the sum of two covalent radii.", "scale": "The calculation gives only differences, so each functional is made to match one measured line of each element, which no shift depends on: N 1s at 405.52 eV in NH3 gas (as given by Jana and Herbert, 2023); C 1s at 290.84 eV in CH4 gas (as given by Wang and Chong, 2025); O 1s at 539.9 eV in H2O gas (as given by Ozaki et al., 2016); Si 2p3/2 at 107.1 eV in SiH4 gas (our estimate from the 107.3 eV that Ozaki et al., 2016 give for Si 2p, which we take for the doublet's centre).", "known_errors": "Our lab check was on OH, water and small molecules on oxides, half of them on TiO₂. r²SCAN missed 14 measured shifts between two lines of one element in one sample by 0.30 eV on average, or 11% of their mean size (HSE06 by 0.31 eV and PBEsol by 0.29 eV), and by 1.1 at most, and had the right sign in 14 of the 14 of 0.2 eV or more. It missed 4 distances between lines of unlike elements by 0.34 eV on average, or 0.16% (HSE06 by 0.26 eV and PBEsol by 0.53 eV), and by 0.5 at most. That met our own marks. It had no case like this one, with such a species on this sort of substrate, so these values' errors may be larger. On the molecules by which we chose the PAW files, r²SCAN's shifts differed on average from those of all-electron PySCF, whose whole core relaxes, by 0.04 eV for N (1%; 8 molecules; 0.02 eV in the final-state part alone), 0.05 eV for C (1%; 10 molecules; 0.03 eV in the final-state part alone), 0.03 eV for O (2%; 8 molecules; 0.05 eV in the final-state part alone) and 0.18 eV for Si (7%; 6 molecules; 0.11 eV in the final-state part alone). In tests on a few insulators and semiconductors, a line moved by 0.03 eV on average and 0.16 at most with the holes twice as far apart, at the same coverage (21 holes, in PBEsol); by 0.03 eV on average and 0.10 at most with a thicker slab (9 holes, in PBEsol); by 0.01 eV on average and 0.08 at most with a finer k-mesh (15 holes, in PBEsol); by 0.03 eV on average and 0.13 at most with a cutoff of 600 eV and exact projectors (9 holes, in r²SCAN). Between our thin slabs of one compound, the distance of the substrate's own lines from each other varies by up to about 0.4 eV (0.7 in SrTiO₃). No shift of a surface species from a free molecule was checked against measurements, and such a one also has the error of the face's vacuum level. The lines are for this coverage, and include the field of the species in the other cells. In three PBEsol tests outside metals, a quarter of the coverage moved a line by 0.14 to 0.37 eV, or 14 to 27% of the species' change to the vacuum level. A line also depends on its structure: bonds 0.02 Å shorter moved one molecule's Hf 4f by 0.22 eV.", "substrate": {"about": "Its own lines are of a hole on one atom near the clean slab's middle, which is only 7 Å under its outermost atoms, moved by their initial-state shifts to the mean of that element's atoms there.", "binding_energy_eV": {"Si 2p3/2": {"r²SCAN": 107.84, "HSE06": 107.87, "PBEsol": 107.58}, "O 1s": {"r²SCAN": 537.27, "HSE06": 537.23, "PBEsol": 537.22}}, "electronic_permittivity_in_the_slab's_middle_in_r²SCAN": 2.2, "change_of_the_vacuum_level_from_the_clean_face's_in_r²SCAN_eV": -0.66}, "lines": [{"line": "N 1s", "atom": "N1", "which_is": "N in IMe (which has no bond to the surface), bonded to 3 C", "atoms_like_it_with_itself": 2, "bond_lengths_ang": {"C": [1.35, 1.38, 1.45]}, "height_over_the_clean_face's_outermost_heavy_atom_ang": -0.5, "binding_energy_eV": {"r²SCAN": 405.91, "HSE06": 405.95, "PBEsol": 406.0}, "shifts": [{"from": "free IMe's N bonded to 3 C", "eV": {"r²SCAN": 0.11, "HSE06": 0.11, "PBEsol": 0.04}, "initial-state_part_in_r²SCAN_eV": 0.97, "final-state_part_in_r²SCAN_eV": -0.86}], "in_r²SCAN": {"bader_charge_without_and_with_the_hole_e": [-1.36, -1.23], "species'_gain_of_bader_electrons_with_the_hole": 0.12, "correction_for_the_hole's_images_already_included_eV": 2.24}}, {"line": "C 1s", "atom": "C2", "which_is": "C in IMe (which has no bond to the surface), bonded to 3 H and N", "atoms_like_it_with_itself": 2, "bond_lengths_ang": {"H": [1.09, 1.09, 1.09], "N": [1.45]}, "height_over_the_clean_face's_outermost_heavy_atom_ang": -1.2, "binding_energy_eV": {"r²SCAN": 291.19, "HSE06": 291.21, "PBEsol": 291.11}, "shifts": [{"from": "free IMe's C bonded to 3 H and N", "eV": {"r²SCAN": -0.56, "HSE06": -0.56, "PBEsol": -0.62}, "initial-state_part_in_r²SCAN_eV": 0.4, "final-state_part_in_r²SCAN_eV": -0.96}], "in_r²SCAN": {"bader_charge_without_and_with_the_hole_e": [0.3, -0.77], "species'_gain_of_bader_electrons_with_the_hole": 0.09, "range_of_the_like_atoms'_initial-state_shifts_from_this_one_eV": [0.0, 0.2], "correction_for_the_hole's_images_already_included_eV": 2.19}}, {"line": "C 1s", "atom": "C3", "which_is": "C in IMe (which has no bond to the surface), bonded to 2 N", "atoms_like_it_with_itself": 1, "bond_lengths_ang": {"N": [1.35, 1.35]}, "height_over_the_clean_face's_outermost_heavy_atom_ang": -1.1, "binding_energy_eV": {"r²SCAN": 290.28, "HSE06": 290.44, "PBEsol": 290.36}, "shifts": [{"from": "free IMe's C bonded to 2 N", "eV": {"r²SCAN": 0.23, "HSE06": 0.19, "PBEsol": 0.17}, "initial-state_part_in_r²SCAN_eV": 1.09, "final-state_part_in_r²SCAN_eV": -0.86}], "in_r²SCAN": {"bader_charge_without_and_with_the_hole_e": [0.85, -0.01], "species'_gain_of_bader_electrons_with_the_hole": 0.16, "correction_for_the_hole's_images_already_included_eV": 2.24}}, {"line": "C 1s", "atom": "C4", "which_is": "C in IMe (which has no bond to the surface), bonded to H, C and N", "atoms_like_it_with_itself": 2, "bond_lengths_ang": {"H": [1.08], "C": [1.36], "N": [1.38]}, "height_over_the_clean_face's_outermost_heavy_atom_ang": 0.8, "binding_energy_eV": {"r²SCAN": 290.98, "HSE06": 291.04, "PBEsol": 291.0}, "shifts": [{"from": "free IMe's C bonded to H, C and N", "eV": {"r²SCAN": 0.09, "HSE06": 0.09, "PBEsol": 0.04}, "initial-state_part_in_r²SCAN_eV": 0.88, "final-state_part_in_r²SCAN_eV": -0.79}], "in_r²SCAN": {"bader_charge_without_and_with_the_hole_e": [0.31, -0.78], "species'_gain_of_bader_electrons_with_the_hole": 0.11, "correction_for_the_hole's_images_already_included_eV": 2.3}}], "agreement_of_the_functionals": {"shifts_whose_sign_they_agree_on": 2, "shifts_whose_sign_they_disagree_on": 0, "other_shifts_within_0.1_eV_of_zero_in_one_or_more": 2, "their_mean_span": "0.06 eV, or 25% of the shifts' mean size"}, "clean_face's_top_atoms'_binding_energies_in_r²SCAN_eV": ["C bonded to 3 H and Si, 0.0 Å deep: 289.00", "C bonded to 3 H and Si, 0.8 Å deep: 288.84", "C bonded to 3 H and Si, 1.9 Å deep: 288.60"], "structure": {"about": "In Å, with z along the outward normal. The atoms with lines are numbered, and the rest of the species and the slab's nearest atoms follow.", "cell_ang": [[12.857, 0.0, 0.0], [-2.052, 12.692, 0.0], [0.0, 0.0, 24.0]], "atoms": ["N1 0.00 0.00 0.00", "C2 -1.14 0.56 -0.71", "C3 1.19 -0.24 -0.59", "C4 -0.03 -0.47 1.30", "C 1.19 -1.02 1.53", "N 1.91 -0.86 0.37", "C 3.26 -1.37 0.14", "H -1.77 -0.24 -1.09", "H -1.71 1.21 -0.05", "H -0.77 1.14 -1.56", "H -0.89 -0.37 1.93", "H 1.59 -1.48 2.42", "H 3.87 -1.17 1.02", "H 3.23 -2.44 -0.06", "H 3.68 -0.84 -0.71", "H 1.79 0.00 -2.01", "H 2.63 -4.55 -0.53", "H -0.44 3.33 -0.62", "H -2.60 -1.81 0.60", "H 4.49 1.15 0.55", "H 5.96 0.24 0.93", "H 1.71 -4.19 0.94", "O -1.77 3.16 -2.88", "O 2.33 0.15 -2.93", "O -0.88 1.12 -4.20", "H -0.27 -2.64 -0.33", "H 8.62 0.82 -0.95", "H 2.30 2.14 0.31", "H 8.49 2.16 0.20", "C 1.83 -4.91 0.12", "O -1.79 -1.32 -3.82", "H 0.55 -2.80 -1.89", "H 6.37 -2.20 -0.16", "C 5.57 1.22 0.63", "H 5.17 -2.37 -2.82", "H -1.17 -3.14 -1.76", "O 5.85 0.78 -2.18", "C 8.20 1.81 -0.80", "H 8.67 2.47 -1.53"]}, "run_times": ["the ground state of a slab in VASP, in PBEsol and then r²SCAN and then HSE06, with its answer to a field (175 atoms): 1,790 s on 16 vCPUs (AMD EPYC).", "a core hole of a slab in VASP, in PBEsol and then r²SCAN and then HSE06, 4 runs (175 atoms): 1,225 to 2,528 s each on 16 vCPUs (AMD EPYC, Intel Xeon)."]}